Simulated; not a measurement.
{"material": "amorphous SiO₂/largely crystalline HfO₂ with an oxide layer of 75% Nb and 25% Ca", "family": "dipole layers between amorphous silica and largely crystalline hafnia", "design": {"dopant": "Ca", "codopant": "Nb", "share": 75}, "added_cations_1e14_per_cm2": {"Ca": 1.81, "Nb": 5.44}, "method": "Learned potentials made this structure. NEP89 quenched the two films, and PET-MAD relaxed them, and then, with every mass set to 25 u, melted the middle of the stack at 5000 K, held it at 3200 K for 4.5 ps, cooled it to 1400 K in 9 ps and then to 100 K, and relaxed it. r²SCAN at 500 eV (PAW, Γ point, dipole correction) then relaxed it for up to 12 steps, towards 0.12 eV/Å. Atoms tagged 0 stayed where the potentials put them, and those tagged 2 moved as one body. The undoped stacks' and crystalline oxides' values were calculated beforehand in the DFT code, with the same PAW files. A threshold shift is the vacuum step of a blank, which is the same stack with a layer of HfO₂, less this stack's.", "check_against_measurements": "This method missed its check: for six elements, differences between mean shifts were 0.32 V off, where 0.25 was allowed and predicting no change gives 0.44. That supports a large change's direction, and not its size. The other quantities are unchecked. No measured shift was compared for Ca. No measured shift was compared for Nb.", "limits": "There is no silicon channel, gate metal or fixed charge, and the layer was put at the interface by hand. The potentials have no explicit long-range electrostatics. PET-MAD's energies favour large dipoles more than r²SCAN's do, so it probably exaggerates differences between layers. The slab's free faces can set its gap. The melt's height is fixed by an assumed volume for each oxide, which the added thickness mostly repeats.", "note": "This is one small glass. Its step scatters from glass to glass by 0.6 to 1.2 V, depending on the layer, so only the mean of many is a prediction. A state's shares are as the DFT code divides it among the atoms, and another division would give other shares.", "zero_of_the_shifts": "The blank only adds HfO₂ to HfO₂, which should shift nothing, yet its vacuum step lies 0.26 ± 0.05 V from that of the stack with no layer, for an unknown cause. So the zero of these shifts is unsure by about that much, and those from the blank were mostly more negative than the measured ones.", "threshold_shift_of_all_cells_V": {"mean": -0.289, "standard_error": 0.073, "cells": 126, "mean_from_the_stack_with_no_layer": -0.029}, "r2SCAN": {"vacuum_step_hafnia_less_silica_eV": -1.274, "slab_gap_eV": 3.358, "highest_filled_state_shares": {"O": 0.95, "Si": 0.0, "Hf": 0.04, "Nb": 0.0, "Ca": 0.0}, "lowest_empty_state_shares": {"O": 0.33, "Si": 0.0, "Hf": 0.03, "Nb": 0.63, "Ca": 0.01}, "threshold_shift_V": -0.621, "largest_force_left_eV_per_angstrom": 0.117, "dopants": {"Ca": {"effective_coordination_number": 5.74, "oxygen_bond_angstrom": 2.46, "share_of_its_oxygens_on_Si": 0.09, "share_of_its_oxygens_on_Hf": 0.55}, "Nb": {"effective_coordination_number": 4.79, "oxygen_bond_angstrom": 1.94, "share_of_its_oxygens_on_Si": 0.04, "share_of_its_oxygens_on_Hf": 0.52}}, "Si_O_Si_bridges": 47, "oxygens_on_one_Si": 2, "O_O_bonds": 0}, "structure_from_the_learned_potentials": {"cell_angstrom": [10.5, 10.5, 29.0], "elements": "O O O O Si Si O Si Si Si Si O O Si O O O O Si O O O Si O O O Si Si O Si Si Si Si O O O O Si O O O Si O Si O O O O Si O O O O O O Si Si O Si O O O O O Si O O O O Si O O Hf O O O O O O O O O O O O O O Hf O Hf O Hf O O Hf O O O O O Hf Hf O Hf O O O O O Hf O Hf Hf Hf O Hf O Hf O Hf O O O O O O Hf Hf Hf O Hf O O O Hf Hf Hf O O O O Hf Hf O O Nb O O O Nb O O O O Nb O Ca Nb Ca O O Nb O O O O O Nb O", "tags": "1110011010111111010010010010010001010111011110111000001101001110101001011121111211222112221122121211212122222221122212121212111222121121211211121111111111111111111111111", "positions_angstrom": [[1.28, 3.309, 10.502], [0.278, 6.639, 13.226], [1.189, 4.182, 13.005], [1.158, 9.436, 7.081], [10.282, 9.322, 7.887], [6.846, 5.508, 12.098], [9.642, 4.003, 15.238], [3.871, 9.848, 6.395], [0.676, 2.991, 11.987], [7.702, 5.45, 6.346], [3.791, 0.225, 9.287], [4.214, 6.672, 10.642], [1.238, 5.824, 10.87], [9.315, 7.18, 12.741], [6.359, 9.809, 12.379], [9.565, 2.975, 12.07], [6.388, 6.367, 6.147], [1.085, 9.59, 11.763], [8.786, 3.986, 8.739], [4.925, 8.612, 6.225], [10.207, 4.685, 9.011], [4.45, 1.598, 8.716], [5.206, 7.167, 6.908], [9.043, 10.258, 11.849], [5.641, 7.363, 8.473], [8.546, 9.056, 5.307], [4.224, 6.803, 12.263], [4.771, 2.083, 7.203], [7.656, 3.997, 5.612], [1.166, 4.717, 9.676], [1.164, 9.407, 5.469], [3.706, 4.853, 7.803], [9.131, 0.048, 5.71], [4.894, 4.88, 8.914], [3.899, 6.18, 6.867], [8.058, 3.398, 10.017], [9.299, 10.493, 7.339], [8.014, 2.949, 11.56], [4.734, 9.934, 10.353], [8.294, 5.951, 12.626], [9.624, 7.906, 7.426], [10.117, 9.338, 11.073], [2.882, 6.184, 12.898], [7.684, 0.224, 12.656], [4.288, 8.359, 12.582], [0.422, 7.996, 5.061], [2.447, 0.612, 10.12], [6.72, 5.984, 10.541], [5.413, 6.246, 9.631], [3.931, 3.467, 6.971], [6.352, 2.299, 7.071], [4.395, 0.877, 6.16], [0.125, 0.099, 5.003], [2.744, 9.601, 5.21], [1.131, 5.909, 15.827], [2.098, 0.358, 11.683], [9.46, 7.758, 5.791], [9.591, 7.83, 11.289], [7.792, 2.586, 6.417], [8.871, 6.288, 5.57], [5.519, 6.028, 12.858], [7.334, 1.538, 11.779], [6.954, 3.921, 12.282], [8.246, 1.367, 5.428], [4.799, 9.762, 11.981], [8.867, 2.793, 7.628], [1.329, 1.586, 12.413], [2.251, 5.004, 8.502], [7.91, 5.144, 7.952], [1.4, 5.745, 12.492], [3.472, 9.816, 7.983], [10.343, 9.522, 9.482], [2.192, 2.444, 18.733], [6.19, 7.734, 15.208], [1.667, 9.499, 23.994], [3.507, 0.197, 12.508], [8.773, 7.784, 18.413], [3.081, 3.905, 15.485], [3.503, 6.003, 20.325], [6.91, 6.001, 23.997], [0.685, 9.458, 20.013], [5.35, 0.95, 14.259], [1.982, 7.749, 22.177], [9.725, 9.504, 23.944], [9.721, 6.008, 23.951], [3.132, 7.794, 15.398], [3.708, 3.825, 18.168], [5.762, 0.751, 23.565], [4.512, 4.258, 21.984], [8.354, 6.004, 22.475], [3.382, 9.51, 20.319], [4.705, 7.708, 19.826], [4.512, 0.751, 21.979], [7.238, 4.253, 22.181], [7.454, 6.086, 18.582], [7.237, 0.752, 22.181], [8.779, 4.19, 18.21], [4.468, 6.011, 23.942], [8.597, 5.952, 20.289], [10.177, 8.46, 15.792], [5.766, 4.253, 23.569], [4.833, 0.714, 19.875], [7.236, 7.753, 22.183], [4.717, 4.345, 19.879], [1.985, 0.751, 22.177], [9.764, 0.752, 21.991], [9.724, 2.502, 23.946], [6.911, 9.503, 23.997], [1.982, 4.255, 22.171], [3.1, 9.5, 22.461], [4.469, 9.504, 23.934], [10.077, 0.737, 19.927], [2.176, 9.624, 18.566], [0.519, 0.751, 23.572], [9.763, 4.255, 21.992], [5.762, 7.752, 23.569], [6.353, 4.221, 17.992], [0.52, 4.252, 23.572], [5.107, 2.18, 16.405], [0.517, 7.75, 23.575], [0.931, 0.841, 18.329], [1.666, 5.997, 23.995], [8.652, 9.548, 20.359], [1.667, 2.504, 23.988], [8.81, 0.721, 18.407], [3.36, 2.547, 20.377], [7.398, 2.408, 18.682], [3.102, 6.002, 22.464], [8.352, 9.503, 22.473], [4.469, 2.503, 23.933], [10.029, 4.3, 19.892], [6.911, 2.502, 23.993], [6.287, 0.71, 18.362], [3.447, 0.824, 18.384], [8.354, 2.502, 22.471], [10.191, 7.651, 19.86], [3.101, 2.504, 22.459], [8.618, 2.496, 20.324], [0.674, 2.623, 20.082], [9.764, 7.749, 21.991], [3.712, 8.218, 18.122], [8.129, 7.963, 15.676], [7.447, 9.502, 18.691], [4.511, 7.751, 21.981], [7.732, 9.716, 16.55], [4.732, 7.897, 16.344], [8.047, 6.082, 16.518], [1.134, 2.015, 15.457], [8.627, 8.169, 13.781], [1.113, 3.859, 15.763], [6.417, 4.24, 15.278], [7.905, 0.488, 14.247], [4.72, 5.959, 16.696], [1.862, 9.724, 16.497], [6.349, 0.735, 15.692], [7.76, 2.232, 16.538], [3.256, 0.765, 15.356], [1.31, 7.733, 16.268], [10.089, 0.394, 16.311], [5.951, 5.992, 19.927], [5.905, 9.428, 20.077], [8.041, 4.13, 16.16], [5.03, 9.88, 16.258], [1.012, 3.739, 17.595], [6.253, 7.776, 18.117], [5.867, 2.563, 20.028], [0.616, 5.891, 19.9], [4.721, 4.077, 16.434], [1.078, 7.798, 18.133]]}, "structure_after_r2SCAN": {"cell_angstrom": [10.5, 10.5, 29.0], "elements": "O O O O Si Si O Si Si Si Si O O Si O O O O Si O O O Si O O O Si Si O Si Si Si Si O O O O Si O O O Si O Si O O O O Si O O O O O O Si Si O Si O O O O O Si O O O O Si O O Hf O O O O O O O O O O O O O O Hf O Hf O Hf O O Hf O O O O O Hf Hf O Hf O O O O O Hf O Hf Hf Hf O Hf O Hf O Hf O O O O O O Hf Hf Hf O Hf O O O Hf Hf Hf O O O O Hf Hf O O Nb O O O Nb O O O O Nb O Ca Nb Ca O O Nb O O O O O Nb O", "tags": "1110011010111111010010010010010001010111011110111000001101001110101001011121111211222112221122121211212122222221122212121212111222121121211211121111111111111111111111111", "positions_angstrom": [[1.267, 3.278, 10.469], [0.414, 6.591, 13.19], [1.364, 4.162, 12.955], [1.158, 9.436, 7.081], [10.282, 9.322, 7.887], [6.95, 5.539, 12.075], [10.038, 4.225, 15.244], [3.871, 9.848, 6.395], [0.742, 2.989, 11.986], [7.702, 5.45, 6.346], [3.82, 0.219, 9.283], [4.287, 6.676, 10.658], [1.344, 5.8, 10.847], [9.48, 7.159, 12.685], [6.446, 9.829, 12.365], [9.63, 3.009, 12.132], [6.388, 6.367, 6.147], [1.175, 9.584, 11.78], [8.786, 3.986, 8.739], [4.925, 8.612, 6.225], [10.206, 4.7, 9.014], [4.45, 1.598, 8.716], [5.206, 7.167, 6.908], [9.115, 10.236, 11.779], [5.641, 7.363, 8.473], [8.546, 9.056, 5.307], [4.337, 6.835, 12.268], [4.771, 2.083, 7.203], [7.656, 3.997, 5.612], [1.172, 4.698, 9.664], [1.164, 9.407, 5.469], [3.706, 4.853, 7.803], [9.131, 0.048, 5.71], [4.902, 4.881, 8.911], [3.899, 6.18, 6.867], [8.117, 3.398, 10.039], [9.299, 10.493, 7.339], [8.087, 2.972, 11.585], [4.798, 9.948, 10.333], [8.422, 5.964, 12.542], [9.624, 7.906, 7.426], [10.223, 9.327, 11.052], [3.012, 6.183, 12.898], [7.792, 0.229, 12.607], [4.361, 8.397, 12.562], [0.422, 7.996, 5.061], [2.497, 0.608, 10.14], [6.777, 5.972, 10.509], [5.452, 6.236, 9.625], [3.931, 3.467, 6.971], [6.352, 2.299, 7.071], [4.395, 0.877, 6.16], [0.125, 0.099, 5.003], [2.744, 9.601, 5.21], [1.485, 6.159, 15.78], [2.178, 0.36, 11.706], [9.46, 7.758, 5.791], [9.749, 7.804, 11.233], [7.792, 2.586, 6.417], [8.871, 6.288, 5.57], [5.663, 6.117, 12.861], [7.418, 1.553, 11.763], [7.021, 3.952, 12.286], [8.246, 1.367, 5.428], [4.887, 9.789, 11.958], [8.867, 2.793, 7.628], [1.386, 1.581, 12.418], [2.251, 5.004, 8.502], [7.91, 5.144, 7.952], [1.545, 5.721, 12.456], [3.472, 9.816, 7.983], [10.425, 9.548, 9.468], [2.623, 2.676, 18.693], [6.562, 8.017, 15.163], [2.154, 9.743, 23.938], [3.611, 0.24, 12.51], [9.187, 8.026, 18.334], [3.441, 4.175, 15.443], [3.966, 6.247, 20.272], [7.397, 6.245, 23.941], [1.133, 9.692, 19.963], [5.633, 1.116, 14.242], [2.469, 7.993, 22.122], [10.212, 9.748, 23.889], [10.208, 6.252, 23.896], [3.508, 8.013, 15.368], [4.136, 4.071, 18.119], [6.249, 0.996, 23.51], [4.999, 4.503, 21.928], [8.841, 6.249, 22.419], [3.839, 9.76, 20.258], [5.162, 7.945, 19.771], [4.999, 0.996, 21.923], [7.724, 4.498, 22.125], [7.908, 6.314, 18.514], [7.724, 0.997, 22.125], [9.203, 4.414, 18.161], [4.955, 6.255, 23.886], [9.06, 6.2, 20.218], [10.556, 8.748, 15.663], [6.253, 4.497, 23.513], [5.267, 0.965, 19.81], [7.723, 7.997, 22.128], [5.154, 4.586, 19.836], [2.472, 0.996, 22.121], [10.251, 0.997, 21.935], [10.211, 2.747, 23.89], [7.398, 9.747, 23.941], [2.469, 4.499, 22.116], [3.587, 9.745, 22.405], [4.956, 9.748, 23.878], [10.521, 0.983, 19.875], [2.605, 9.85, 18.518], [1.006, 0.995, 23.516], [10.25, 4.499, 21.936], [6.248, 7.996, 23.514], [6.813, 4.436, 17.845], [1.007, 4.496, 23.517], [5.497, 2.435, 16.323], [1.004, 7.994, 23.52], [1.358, 1.085, 18.293], [2.153, 6.242, 23.939], [9.112, 9.78, 20.297], [2.154, 2.749, 23.932], [9.237, 0.958, 18.361], [3.823, 2.775, 20.313], [7.851, 2.642, 18.619], [3.589, 6.247, 22.408], [8.839, 9.747, 22.417], [4.956, 2.748, 23.877], [10.496, 4.543, 19.824], [7.398, 2.747, 23.937], [6.704, 0.957, 18.302], [3.873, 1.061, 18.326], [8.841, 2.747, 22.416], [10.62, 7.894, 19.794], [3.588, 2.748, 22.403], [9.083, 2.734, 20.262], [1.138, 2.864, 20.058], [10.251, 7.994, 21.935], [4.112, 8.417, 18.096], [8.503, 8.184, 15.657], [7.874, 9.744, 18.644], [4.998, 7.995, 21.925], [8.114, 9.954, 16.529], [5.115, 8.111, 16.318], [8.449, 6.307, 16.452], [1.54, 2.266, 15.505], [8.883, 8.186, 13.736], [1.467, 4.109, 15.789], [6.805, 4.456, 15.176], [8.119, 0.505, 14.176], [5.181, 6.183, 16.635], [2.263, 9.96, 16.458], [6.684, 0.918, 15.651], [8.163, 2.423, 16.452], [3.586, 0.966, 15.304], [1.669, 7.987, 16.188], [10.472, 0.63, 16.297], [6.404, 6.198, 19.837], [6.352, 9.674, 20.026], [8.382, 4.34, 16.107], [5.387, 10.096, 16.269], [1.425, 4.032, 17.629], [6.668, 8.007, 18.067], [6.328, 2.826, 19.953], [1.067, 6.147, 19.854], [5.088, 4.302, 16.378], [1.449, 8.051, 18.052]]}, "run_times": ["melt and quench of 2 cells with the learned potential PET-MAD, 64 runs (169 atoms): 3,051 to 6,367 s each on 4 vCPUs (AMD EPYC).", "r²SCAN relaxation, 128 runs (169 atoms): 98 to 828 s each on 16 vCPUs (AMD EPYC, Intel Xeon).", "HSE06 single point, 3 runs (169 atoms): 492 to 898 s each on 16 vCPUs (AMD EPYC, Intel Xeon)."]}